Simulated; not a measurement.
{"formula": "Cs2ScV3F12", "space_group": "R-3m", "property": "orbital make-up of the electronic states", "method": {"name": "r²SCAN+U (U = 1 eV on V), with Löwdin's projections of the states", "program": "our DFT code", "known_error": "In our tests on eleven compounds of Cr to Ni, VASP's U, which acts on other orbitals than our DFT code's, gave the d states 1 to 9 points more of the valence edge, in one made the lowest empty state another band's, and moved the d states' centre up by up to 0.4 eV and the anion's p down by up to 0.6 in the five where those were compared, while another choice of orbitals often changes a share by 10 to 60% of itself."}, "notes": ["Our DFT code projects the states on free atoms' orbitals, made orthogonal by Löwdin's method, and our own script averages over energy, so counts and shares are approximate.", "A shell's centre is the mean energy of the middle 80% of its filled states, over all its element's atoms, and its marks are the means around their 10% and 90% points. Its count includes its share of the bonds, so a formally empty shell has one too.", "What a shell has below the lowest energy that is counted, as in the 2s bands of N, O and F, is left out, so its count can be short.", "Energies are from the Fermi level, and states are counted down to −12 eV, or −17 for Cs 5p. A shell may have gaps between its marks, so its centre is a mean and needn't be a level. Weight in a distant band can pull a mark far out, and the centre too.", "The U lowers the filled states of the shell that it acts on and raises the empty ones, so these figures depend on its size.", "Densities of states are of both spins, and are converged to about 5%, except beside narrow peaks and in dips. Those at the Fermi level are averaged over about 0.1 eV, so beside a steep edge they take in its tail.", "The empty d shell of Cs isn't projected on, though those of Ca, Sr and Ba are. So the other atoms' figures take in part of that weight, and can read up to about a fifth higher than they would beside one of those three.", "The rest of the states lies in shells that aren't named, such as most elements' outer s, or in no orbital, as between the atoms. Most metals' empty p shells aren't projected on, so their neighbours' counts and shares take in part of that weight.", "The d shell of Sc is wide enough to take in part of the neighbours' states, so its weight in the filled states and at the Fermi level can be too high.", "These states are calculated without spin–orbit coupling, which would split Cs 5p.", "The remaining notes are on the crystal's structure and ground state.", "r²SCAN+U can choose the wrong magnetic order, or give one to a crystal that really has none."], "caution": "The crystal's structure or ground state is in some doubt; see the notes after the results.", "values": {"filled_shells": {"Cs 5p": {"electrons_per_atom": 6.0, "centre_eV": -9.7, "lower_mark_eV": -9.8, "upper_mark_eV": -9.2}, "Sc 3d": {"electrons_per_atom": 1.0, "centre_eV": -7.49, "lower_mark_eV": -8.2, "upper_mark_eV": -6.3}, "V 3d": {"electrons_per_atom": 3.2, "centre_eV": -1.88, "lower_mark_eV": -7.3, "upper_mark_eV": -0.3}, "F 2p": {"electrons_per_atom": 5.7, "centre_eV": -6.61, "lower_mark_eV": -7.8, "upper_mark_eV": -5.7}}, "states_at_the_fermi_level_per_eV_per_atom": 0.11, "mean_states_per_eV_per_atom_in_ranges_from_the_fermi_level": {"−1.5 to 0 eV": 0.3, "−0.3 to 0 eV": 0.19, "0 to 0.3 eV": 0.18, "0 to 1.5 eV": 0.037}, "shares_at_the_fermi_level_percent": {"V 3d": 87, "F 2p": 11, "the rest": 1}, "states_at_the_fermi_level_per_eV_per_atom_of_its_element": {"Sc 3d": 0.002, "V 3d": 0.56, "F 2p": 0.018}}, "structure": {"cell": {"a": 7.45, "c": 18.659}, "sites": [["Cs", "6c", 0, 0, 0.379], ["Sc", "3a", 0, 0, 0], ["V", "9d", 0.5, 0, 0.5], ["F", "18h", 0.1292, 0.8708, 0.94], ["F", "18h", 0.1288, 0.8712, 0.191]], "relaxed_in": "r²SCAN+U (U = 1 eV on V)", "starting_structure": "a calculated one from the Alexandria database"}, "ground_state": {"method": "r²SCAN+U", "program": "our DFT code", "energy_above_hull_meV_per_atom": 0, "magnetic_order": "ferromagnetic", "kind_of_order_is_decided_in_this_method": false}, "notes_on_the_results": {"notes": ["Within 1.5 eV of the Fermi level the density of states, per eV and atom and averaged over about 0.1 eV, is highest (0.99) at −0.75 eV. It stays above half of that from −0.97 to −0.63 eV. Within 1.5 eV of the Fermi level it is lowest (0.000) at +1.20 eV.", "The remaining notes are on the crystal's structure and ground state.", "The magnetic order is undecided, since the lowest states are too close to rank with confidence.", "The electrons with a U may settle in several states, and this is the lowest that a search found in this cell.", "The crystal comes out as a metal with its U, which suits insulators: a U favours moments, and an order of charges or orbitals that would open a gap can be missed."]}, "run_times": {"this_property": ["Our DFT code, r²SCAN+U single point with density of states (18 atoms, 6×6×6 k-mesh, 11×11×11 k-mesh for the density of states, spin-polarised): 87 s on 16 vCPUs (Intel Xeon)."]}}